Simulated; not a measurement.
{"formula": "Cs2TiOF4", "space_group": "Cmcm", "property": "lattice thermal conductivity", "of": {"temperature_K": 600}, "method": {"name": "the phonons' Boltzmann equation with three-phonon, four-phonon and isotope scattering, and wave-like tunnelling between branches, on forces from r²SCAN", "program": "The DFT code, phono3py 4.13 and FourPhonon 1.3, with our own scripts for the force constants", "known_error": "In our tests near 300 K, some in PBEsol, crystals that were too anharmonic for this method or had imaginary modes came out at 0.3 to 4 times the measured value."}, "notes": ["The crystal is taken as perfectly ordered, and any mixing of its elements on one kind of site, as in a solid solution, would usually lower the conductivity, and greatly if their masses differ widely.", "An element's sites are numbered in the order in which the structure lists them.", "Wavevectors q are in the reciprocal axes of the conventional cell. After ≡ comes the shortest equivalent one.", "The remaining notes are on the crystal's structure and ground state.", "In a wide-gap oxide of Ti, V, Nb, Ta, Mo or W, the gap in r²SCAN is typically 0 to 15% below the measured edge of absorption, by our tests."], "caution": "Some of these results are doubtful; see the notes after them.", "values": {"conductivity_W_per_m_K": null}, "structure": {"cell": {"a": 6.348, "b": 15.018, "c": 7.025}, "sites": [["Cs", "4c", 0, 0.0482, 0.25], ["Cs", "4c", 0, 0.7377, 0.25], ["Ti", "4c", 0, 0.3648, 0.25], ["O", "4c", 0, 0.2537, 0.25], ["F", "16h", 0.2084, 0.3944, 0.0648]], "relaxed_in": "r²SCAN", "starting_structure": "a calculated one from the Open Quantum Materials Database"}, "ground_state": {"method": "r²SCAN", "program": "dft", "energy_above_hull_meV_per_atom": 18, "magnetic_order": "none"}, "notes_on_the_results": {"notes": ["The conductivity isn't settled, since at 600 K the calculated widths of its phonons are on average 61.7% of their frequencies, counting none as over 100%, and we trust this perturbation theory only up to 8%. Without four-phonon scattering, whose calculated rates are unsure once they are so high, the mean width would be 12.3%. The fitted force constants give no imaginary phonon.", "The solution itself came to 0.52 W/(m K), as a mean over directions. That and the figures below may be far off, and count as no values. In our tests, crystals that were too anharmonic mostly came out at 0.4 to 0.9 times their measured conductivities, but CuI at 4 times. The force constants were fitted to the forces in 86 randomly displaced supercells, with Born charges found by perturbation theory with r²SCAN.", "By direction, the solution came to 0.52 W/(m K) along a, 0.51 along b and 0.52 along c.", "The heat capacity is 1.89 MJ/(m³ K). In displacements as large as classical thermal motion's, the cubic forces are 29% of the harmonic ones. The strongest bonds set that figure, which says little of a loosely held atom. Over all the modes, most of which carry little heat, the phonons' widths are on average 61.7% of their frequencies, and would be 12.3% without four-phonon scattering. Four-phonon collisions make 50% of the scattering of those that carry the heat.", "Half of the heat is carried by phonons below 25 cm⁻¹, and nine tenths below 434, in a spectrum that reaches 969 and whose widest gap runs from 628 to 933. Half is carried by free paths of over 1.7 nm, in modes that hold 0.42% of the heat capacity. Half is carried by phonons that are faster than 1.6 km/s, and half by those that live longer than 1.00 ps. These medians follow whichever modes still carry the heat, so more scattering can raise them.", "By frequency, in steps of 100 cm⁻¹ from zero, the shares of the heat are 78, 3, 5, 4, 1 and 7%, with 2% above 600. By branch, counted from the lowest at each wavevector, the first 6 carry 19, 27, 25, 1, 1 and 0%, and the other 42 together 27%.", "These are the 8 modes with the largest shares of the heat on this mesh of 486 wavevectors, each with its number of equivalent wavevectors, its frequency, speed and lifetime, and their joint share: branch 3 at q = (1/9, 0, 0), ×2, 20 cm⁻¹, 3.4 km/s, 4.3 ps, 6.9%; branch 3 at q = (0, 0, 1/9), ×2, 17 cm⁻¹, 3.2 km/s, 3.9 ps, 4.9%; branch 3 at q = (1/9, 0, 1/9), ×4, 26 cm⁻¹, 3.1 km/s, 1.4 ps, 3.4%; branch 3 at q = (0, 1/3, 0), ×2, 20 cm⁻¹, 2.6 km/s, 2.6 ps, 3.4%; branch 2 at q = (1/9, 0, 1/9), ×4, 14 cm⁻¹, 1.7 km/s, 4.2 ps, 2.9%; branch 2 at q = (1/9, 1/3, 0), ×4, 15 cm⁻¹, 1.6 km/s, 3.6 ps, 2.5%; branch 1 at q = (1/9, 1/3, 1/9), ×8, 17 cm⁻¹, 1.5 km/s, 2.1 ps, 2.4%; branch 2 at q = (1/9, 1/3, 1/9), ×8, 18 cm⁻¹, 1.6 km/s, 1.9 ps, 2.4%. The modes nearest Γ also stand for the longer waves that the mesh misses, so their shares, and those of the lowest frequencies, depend on the mesh. The four-phonon rates are sampled at random, so the lifetime and share of a mode that is scattered mostly that way can be far off.", "It would be 51% higher without four-phonon scattering, the same with one isotope of each element, and the same by relaxation times. Tunnelling between modes gives 88% of it, or 0.46 W/(m K), which is left out of the shares of the heat above. In grains of 100 nm, whose walls scatter every phonon, it is 0.51 W/(m K), or 98% as much. That includes 0.46 W/(m K) of tunnelling, which was calculated again with the walls' scattering added to the modes' widths. Of the heat in those grains, tunnelling aside, half is carried below 26 cm⁻¹ and nine tenths below 444, and the lowest three branches carry 69%. With tunnelling, the conductivity within such a grain is 0.52 W/(m K) along a, 0.51 along b and 0.52 along c. Tunnelling isn't calculated again for the mean values without four-phonon scattering and with one isotope of each element, but is held at 0.46 W/(m K).", "By the fitted force constants, the lowest optical mode at Γ is 43 cm⁻¹, moving the atoms mostly along c, with 78% of its kinetic energy on Cs (77% on Cs2) and 17% on F; and the lowest mode of the waves that double the cell, at the zone-boundary point q = (1, 0, 0) ≡ (0, 1, 0), is 25 cm⁻¹, with 57% of its kinetic energy on F, 24% on O and 19% on Cs (19% on Cs2). Under 40 cm⁻¹ the fit can be off by tens of cm⁻¹, and can hide a weak instability. A mode can be low because its atoms are heavy, so these shares needn't show which atom is held most loosely.", "At 600 K its phonons are strongly damped. Heat then also shifts their frequencies, which is left out, and can change the value by a third or more. The widths and the four-phonon share may be too high, and the conductivity too low, since the crystal has stiff bonds, with phonons up to 969 cm⁻¹, and where such bonds swing, as in a molecular ion, this method can overstate four-phonon scattering.", "A separate calculation of its harmonic spectrum, by frozen waves, found no imaginary mode at its own wavevectors."]}, "run_times": {"this_property": ["Drawing of randomly displaced supercells: 1 s on 4 vCPUs (AMD EPYC).", "r²SCAN single point, 82 runs: from 6 s to 35 s (both of those: 64 atoms, 4 k-points) on 16 vCPUs, summing to 19 min.", "r²SCAN single point, 8 runs (48 atoms, 4 k-points): 18 to 24 s each on 4 vCPUs (Intel Xeon), summing to 2.7 min.", "r²SCAN DFPT permittivity and Born charges with their ground state (16 atoms, 36 k-points, further k-points of its own for the field's response): 11 s on 16 vCPUs (AMD EPYC).", "phono3py and FourPhonon, phonon Boltzmann transport with three-phonon scattering and randomly sampled four-phonon processes, after a fit of force constants to given forces (16 atoms, 486 three-phonon q-points): 3.9 min on 16 vCPUs (Intel Xeon).", "Together these used 6.3 vCPU-hours."]}}